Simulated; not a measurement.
{"formula": "Na2InMoF8", "space_group": "Cmmm", "property": "magnetic ordering temperature, exchange couplings and magnons", "method": {"name": "r²SCAN+U (U = 2.7 eV on Mo) fit to collinear orders' energies, with a classical Monte Carlo", "program": "The DFT code and UppASD 6.0.2", "known_error": "On oxides and fluorides with a U it was mostly too low, and came within a quarter of the measured ordering temperature for 7 of 9 in our first test but only 1 of 11 in a second, where it gave 0.1 to 2 times the measured one, and it was far too high for a ferromagnetic iodide."}, "notes": ["These values belong to the calculated collinear order, which may well not be the real one, and another order would have others.", "The couplings are from the energies of collinear orders, with the relaxed crystal held. 10 runs were made, in cells of up to 24 atoms. The k-meshes have 30 to 36 points.", "The model leaves out anisotropy, which can hold a collinear order against a small gain.", "The Curie–Weiss temperature is much rougher than an ordering temperature, and can have the wrong sign where couplings compete.", "A coupling's neighbours are the number of such pairs that an atom of its first site has, on average.", "With the same couplings, quantum spins S would have mean-field and Curie–Weiss temperatures (S + 1)/S times as large as these classical ones.", "With a U the couplings and magnons may still be too strong. Classical spins order too low, which can hide that in the temperature.", "The remaining notes are on the crystal's structure and ground state.", "The gap in r²SCAN+U may be too narrow, but a U on Mo or W can also open a gap in a crystal that is really a metal.", "r²SCAN+U can choose the wrong magnetic order, or give one to a crystal that really has none."], "caution": "Some of these results are doubtful; see the notes after them.", "values": {"curie_temperature_K": null, "mean_field_temperature_K": null, "curie_weiss_temperature_K": 0.43, "model_keeps_the_order": false, "magnon_bandwidth_meV": null, "mean_spins_with_what_they_induce_μB": {"Mo": 3.0}, "chief_couplings": [{"pair": "Mo–Mo", "distance_Å": 5.02, "neighbours": 4, "J_meV": 0.07}, {"pair": "Mo–Mo", "distance_Å": 6.73, "neighbours": 2, "J_meV": -0.06}, {"pair": "Mo–Mo", "distance_Å": 7.01, "neighbours": 2, "J_meV": -0.02}, {"pair": "Mo–Mo", "distance_Å": 8.4, "neighbours": 8, "J_meV": 0.0}]}, "structure": {"cell": {"a": 7.009, "b": 7.2, "c": 6.728}, "sites": [["Na", "4k", 0, 0, 0.2527], ["In", "2b", 0.5, 0, 0], ["Mo", "2c", 0.5, 0, 0.5], ["F", "4g", 0.2123, 0, 0], ["F", "4h", 0.211, 0, 0.5], ["F", "8n", 0, 0.32, 0.2533]], "relaxed_in": "r²SCAN+U (U = 2.7 eV on Mo)", "starting_structure": "a calculated one from the Alexandria database"}, "ground_state": {"method": "r²SCAN+U", "program": "dft", "energy_above_hull_meV_per_atom": 18, "magnetic_order": "ferromagnetic", "kind_of_order_is_decided_in_this_method": false}, "notes_on_the_results": {"notes": ["They are fitted to E = −Σ J e·e over pairs of unit vectors, so a positive J favours parallel spins. There are 4 couplings, out to 8.4 Å, which take in those of longer bonds. The fit has no separate term for one bond within that reach, at 7.20 Å, so its coupling is either missing or taken in by others. The fit misses the energies by 0.00 meV per spin, where those energies span 0.39 meV per spin. One of the orders lies 0.12 meV per spin below the calculated order.", "All of one atom's couplings add up to: Mo +0.11 meV.", "Cooled in UppASD, the model ends in another collinear order, 0.12 meV per spin below this order. That gain is 67.9% of the cooled state's energy. In that state the Mo–Mo pairs at 6.73 Å that are parallel in this order have a mean cosine of −1.00, and the Mo–Mo pairs at 8.40 Å that are parallel in this order have a mean cosine of −1.00.", "In a classical Monte Carlo (UppASD) the cooled state orders at 0.91 K, against 1.4 K in mean field. Since that state isn't the collinear order that was calculated, neither of its temperatures is given as a value.", "The remaining notes are on the crystal's structure and ground state.", "The magnetic order is undecided, since the lowest states are too close to rank with confidence."]}, "run_times": {"this_property": ["r²SCAN+U single point, 10 runs (24 atoms, spin-polarised): from 21 s (36 k-points) to 38 s (30 k-points) on 4 vCPUs (Intel Xeon), summing to 5.3 min.", "UppASD, classical Heisenberg Monte Carlo temperature scan with the model's ground state (1 spin and 8 couplings per cell, supercells of some thousands of spins): 23 s on 16 vCPUs (Intel Xeon).", "Together these used 27 vCPU-minutes."]}}